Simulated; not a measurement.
{"formula": "CaMgIn", "space_group": "Pnma", "property": "optical response and colour of a metal", "method": {"name": "r²SCAN", "program": "dft", "known_error": "In our tests on 21 metals, its reflectance near 633 nm missed the measured one by 4 percentage points in the median, but by 19 to 28 in copper, TiN and AuAl₂, and in an earlier test by 38 in VN."}, "notes": ["The spectrum is that of independent particles, without local fields or spin–orbit coupling. The free electrons' damping isn't calculated, but taken as 0.1 eV. The transitions between bands are smeared by 0.1 eV, and their lifetimes, which would smooth peaks and dips, are left out.", "A reflectance is a flat surface's at normal incidence, and the colour is that of its mirror reflection in daylight. They and ε are means over polarisations. The film is free-standing and has that mean ε, and the sunlight is AM1.5G. The sphere is far smaller than the wavelength, and a value for a range is a mean over photon energy.", "The lowest plasmon is taken as the first energy at which ε₁ rises through zero with an ε₂ under 2, or under 5 if that zero is sharp. The strongest peak of energy loss can lie far higher. Over 8 eV ε₁ often grazes zero, so the plasmon can be many eV wide, and another zero could have counted. Its energy hasn't been tested against measurement."], "structure": {"cell": {"a": 7.741, "b": 4.85, "c": 8.791}, "sites": [["Ca", "4c", 0.0117, 0.25, 0.1935], ["Mg", "4c", 0.1623, 0.25, 0.5655], ["In", "4c", 0.2761, 0.25, 0.8888]], "relaxed_in": "r²SCAN", "starting_structure": "a calculated one from the Alexandria database"}, "values": {"unscreened_plasma_energy_of_free_electrons_eV": 3.5, "least_unscreened_plasma_energy_over_polarisations_eV": 3.26, "polarisation_of_plasmon_and_onset": "along b", "lowest_plasmon_eV": 10.99, "interband_onset_eV": null, "reflectance_percent": {"450 nm": 59, "550 nm": 63, "633 nm": 65, "650 nm": 64}, "permittivity_at_633_nm": {"ε1": -10, "ε2": 22}, "interband_ε2": {"0.5 eV": 56, "0.75 eV": 39, "1 eV": 24, "1.25 eV": 23, "1.5 eV": 25, "2 eV": 20, "3 eV": 8.2, "5 eV": 4.3}, "plasmonic_quality_−ε1/ε2_at_633_nm": 0.46, "colour_CIELAB": {"L*": 83, "a*": 2, "b*": 3, "C*": 4}, "sunlight_absorbed_by_an_opaque_piece_percent": 38, "daylight_through_a_10_nm_film_percent": 27, "width_of_hyperbolic_range_eV": 0.0, "absorption_of_a_small_sphere_in_water_um2_per_um3": {"400 to 700 nm": 20, "700 to 1350 nm": 5.4}, "mean_interband_ε2_from_800_to_2500_nm": 31}, "ground_state": {"method": "r²SCAN", "program": "dft", "energy_above_hull_meV_per_atom": 6, "magnetic_order": "none"}, "notes_on_the_results": {"notes": ["The free electrons' plasma energy is 3.50 eV (3.3 along a, 3.9 along b and 3.3 along c). The plasmon is given for light polarised along b, where the crystal conducts best. That polarisation's ε₁ first rises through zero at 1.08 eV, but with an ε₂ of 23 that is too damped to count as a plasmon. The lowest zero that is sharp, or has little loss, is the plasmon at 10.99 eV.", "Up to 8 eV, the mean ε₂ of the transitions between bands has a local peak of 29 at 1.7 eV. For light polarised along b, the ε₂ of the transitions between bands is already over 1 at 0.3 eV, the lowest energy that is looked at, so no onset is given. A clear window, in which it stays under 1 just above the plasmon, is looked for only where the plasmon lies under 5 eV.", "At 633 nm, by axis, ε is −11 + 16i along a, −5.2 + 18i along b and −14 + 31i along c. Depending on the polarisation, it reflects 66% along a, 58% along b and 69% along c, a contrast of 11 points.", "The absorption of a small sphere of it in water has no strong, clear peak between 0.5 and 5 eV, but rises to 121 μm² per μm³ by 5 eV. The sphere's plasmon needs ε₁ near −3.5 and a small ε₂.", "From 1.09 eV to 1.69 eV, ε₁ is negative for one polarisation and positive for another. But to count as hyperbolic it has to be larger in size than ε₂ in both, and no such range is 0.05 eV wide. Within that stretch it comes nearest at 1.40 eV, where ε is −7.2 + 22i along a, 0.45 + 24i along b and 11 + 28i along c.", "The remaining notes are on the crystal's structure and ground state.", "The crystal lies 6 meV per atom above another structure of this formula, one from OQMD in space group P-62m."]}, "run_times": {"this_property": ["r²SCAN single point with independent-particle optics (12 atoms, 200 k-points, 100-point k-mesh for the optics, 178 bands, k·p interpolation between the k-points): 3.3 min on 4 vCPUs (Intel Xeon)."]}}